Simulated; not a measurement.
{"material": "amorphous SiO₂/largely crystalline HfO₂ with an oxide layer of 75% Ba and 25% Ti", "family": "dipole layers between amorphous silica and largely crystalline hafnia", "design": {"dopant": "Ba", "codopant": "Ti", "share": 25}, "added_cations_1e14_per_cm2": {"Ba": 5.44, "Ti": 1.81}, "method": "Learned potentials made this structure. NEP89 quenched the two films, and PET-MAD relaxed them, and then, with every mass set to 25 u, melted the middle of the stack at 5000 K, held it at 3200 K for 4.5 ps, cooled it to 1400 K in 9 ps and then to 100 K, and relaxed it. r²SCAN at 500 eV (PAW, Γ point, dipole correction) then relaxed it for up to 12 steps, towards 0.12 eV/Å. Atoms tagged 0 stayed where the potentials put them, and those tagged 2 moved as one body. The undoped stacks' and crystalline oxides' values were calculated beforehand in the DFT code, with the same PAW files. A threshold shift is the vacuum step of a blank, which is the same stack with a layer of HfO₂, less this stack's.", "check_against_measurements": "This method missed its check: for six elements, differences between mean shifts were 0.32 V off, where 0.25 was allowed and predicting no change gives 0.44. That supports a large change's direction, and not its size. The other quantities are unchecked. No measured shift was compared for Ba. Measured with Ti alone, in other stacks: about +0.25 V for 1 nm of its oxide (Maeng et al., Applied Physics Letters 96, 082905, 2010).", "limits": "There is no silicon channel, gate metal or fixed charge, and the layer was put at the interface by hand. The potentials have no explicit long-range electrostatics. PET-MAD's energies favour large dipoles more than r²SCAN's do, so it probably exaggerates differences between layers. The slab's free faces can set its gap. The melt's height is fixed by an assumed volume for each oxide, which the added thickness mostly repeats.", "note": "This is one small glass. Its step scatters from glass to glass by 0.6 to 1.2 V, depending on the layer, so only the mean of many is a prediction. A state's shares are as the DFT code divides it among the atoms, and another division would give other shares.", "zero_of_the_shifts": "The blank only adds HfO₂ to HfO₂, which should shift nothing, yet its vacuum step lies 0.26 ± 0.05 V from that of the stack with no layer, for an unknown cause. So the zero of these shifts is unsure by about that much, and those from the blank were mostly more negative than the measured ones.", "threshold_shift_of_all_cells_V": {"mean": -1.033, "standard_error": 0.081, "cells": 127, "mean_from_the_stack_with_no_layer": -0.768}, "r2SCAN": {"vacuum_step_hafnia_less_silica_eV": -0.83, "slab_gap_eV": 3.821, "highest_filled_state_shares": {"Si": 0.01, "O": 0.94, "Hf": 0.0, "Ba": 0.03, "Ti": 0.02}, "lowest_empty_state_shares": {"Si": 0.0, "O": 0.33, "Hf": 0.14, "Ba": 0.05, "Ti": 0.48}, "threshold_shift_V": -1.192, "largest_force_left_eV_per_angstrom": 0.1, "dopants": {"Ba": {"effective_coordination_number": 5.1, "oxygen_bond_angstrom": 2.682, "share_of_its_oxygens_on_Si": 0.3, "share_of_its_oxygens_on_Hf": 0.52}, "Ti": {"effective_coordination_number": 4.21, "oxygen_bond_angstrom": 1.86, "share_of_its_oxygens_on_Si": 0.12, "share_of_its_oxygens_on_Hf": 0.38}}, "Si_O_Si_bridges": 46, "oxygens_on_one_Si": 4, "O_O_bonds": 0}, "structure_from_the_learned_potentials": {"cell_angstrom": [10.5, 10.5, 30.0], "elements": "Si O Si O Si O Si Si O O O Si O Si O O O Si O O O O Si O Si O O O O Si O O O O O O Si Si Si Si Si O O O O O Si O O O O O O O O O Si O O O Si Si O O O Si O Si O O Si Si O O Hf Hf O O Hf O Hf O O O O Hf Hf O Hf O Hf O O Hf O O O O O Hf O Hf O O O O Hf O O O O Hf O O Hf O O Hf Hf O O Hf O Hf Hf O Hf O O O Hf O O O Hf O O O O O O Hf Hf O O O Ba O Ba O Ti O Ti Ba Ba O O O O Ba Ba O", "tags": "010100001111110111111101100110010010111010000111100000100001010011010010121221122121122112221112211121211111221211112211122212121221221222121222111111111111111111", "positions_angstrom": [[3.743, 9.258, 7.458], [4.129, 0.97, 10.671], [0.996, 9.025, 6.617], [4.995, 1.339, 13.088], [5.669, 6.847, 7.624], [3.729, 0.395, 7.672], [1.188, 6.043, 6.297], [9.689, 3.949, 6.066], [5.966, 6.36, 18.306], [1.828, 7.821, 12.57], [9.025, 4.119, 12.668], [8.719, 1.28, 9.502], [1.139, 7.311, 10.108], [1.498, 3.942, 11.067], [6.398, 7.084, 9.049], [8.598, 9.593, 12.879], [5.995, 7.974, 13.436], [8.67, 5.686, 12.436], [1.154, 3.112, 12.337], [8.657, 0.055, 10.533], [5.585, 3.894, 13.8], [0.31, 4.535, 10.072], [3.985, 4.706, 6.419], [9.516, 1.577, 12.929], [4.761, 0.195, 11.964], [5.349, 4.508, 5.493], [6.988, 3.467, 7.327], [8.996, 2.574, 10.442], [3.553, 9.733, 12.51], [10.188, 5.199, 8.732], [9.614, 4.097, 7.693], [0.821, 10.168, 13.079], [8.946, 6.193, 9.016], [3.477, 3.138, 6.657], [2.11, 5.427, 11.633], [4.702, 2.614, 8.739], [5.679, 2.775, 12.705], [7.764, 9.571, 11.468], [4.073, 2.536, 10.223], [4.295, 1.884, 7.354], [8.718, 2.662, 12.041], [2.595, 9.152, 6.309], [4.532, 5.652, 7.669], [8.241, 4.316, 5.36], [0.747, 9.041, 8.227], [4.92, 3.377, 11.338], [1.113, 6.708, 11.598], [8.003, 8.168, 10.711], [10.125, 6.417, 12.135], [8.18, 1.117, 6.322], [0.695, 7.567, 5.95], [9.844, 1.242, 8.332], [0.072, 10.287, 6.128], [0.232, 5.026, 5.48], [1.669, 9.737, 10.669], [2.716, 5.594, 5.894], [6.854, 4.629, 6.175], [5.634, 1.477, 6.542], [7.288, 1.22, 8.733], [7.158, 2.338, 12.226], [9.772, 1.103, 6.68], [9.77, 0.069, 13.501], [5.046, 8.304, 7.122], [3.22, 8.6, 8.851], [7.589, 5.734, 11.177], [7.743, 6.793, 9.928], [6.85, 6.189, 6.685], [1.706, 8.678, 9.453], [0.929, 5.877, 7.908], [10.278, 2.436, 5.882], [1.976, 9.445, 12.236], [7.044, 1.832, 7.237], [1.426, 8.084, 17.092], [3.047, 3.061, 22.627], [5.5, 1.276, 18.943], [1.798, 6.553, 24.213], [5.901, 4.808, 24.637], [1.449, 10.354, 18.725], [2.997, 10.006, 20.436], [0.652, 4.804, 24.64], [1.799, 3.055, 24.213], [9.165, 1.253, 21.019], [8.296, 3.055, 22.627], [4.307, 1.256, 20.957], [6.786, 8.142, 16.326], [9.71, 8.303, 23.109], [7.048, 3.056, 24.214], [4.156, 4.893, 21.002], [8.006, 3.439, 20.549], [0.654, 8.304, 24.633], [4.461, 8.307, 23.109], [5.575, 10.057, 22.824], [1.707, 4.371, 19.937], [5.467, 6.583, 20.22], [8.139, 6.39, 13.74], [0.654, 1.306, 24.636], [8.295, 6.558, 22.626], [5.994, 1.526, 17.104], [2.669, 1.38, 15.787], [2.268, 6.358, 20.501], [3.094, 4.809, 24.585], [8.73, 6.498, 20.464], [0.324, 6.552, 22.824], [9.594, 8.312, 20.98], [6.37, 2.826, 19.773], [4.405, 8.339, 20.996], [8.187, 9.774, 20.526], [8.636, 5.457, 18.69], [0.326, 3.056, 22.823], [3.045, 10.055, 22.625], [1.78, 8.387, 20.368], [9.711, 4.804, 23.11], [9.154, 7.864, 17.725], [0.978, 2.404, 17.979], [0.079, 1.324, 19.493], [0.386, 4.839, 16.656], [8.345, 1.309, 24.585], [1.797, 10.054, 24.21], [0.059, 4.54, 18.511], [1.774, 1.453, 20.616], [6.81, 10.374, 19.319], [9.711, 1.306, 23.109], [5.903, 1.306, 24.638], [7.047, 6.556, 24.212], [3.149, 3.061, 20.493], [3.096, 8.306, 24.584], [0.411, 8.469, 18.663], [3.095, 1.307, 24.578], [9.504, 10.153, 18.995], [8.342, 4.807, 24.582], [4.461, 4.807, 23.11], [4.985, 6.256, 15.174], [8.346, 8.306, 24.585], [8.295, 10.057, 22.628], [2.594, 1.239, 17.638], [5.575, 3.056, 22.825], [3.046, 6.556, 22.626], [5.904, 8.308, 24.636], [7.166, 7.865, 20.281], [0.322, 10.055, 22.823], [9.6, 4.756, 21.074], [4.463, 1.306, 23.108], [7.049, 10.056, 24.214], [5.574, 6.558, 22.822], [0.418, 6.472, 19.434], [3.948, 10.34, 18.643], [0.795, 2.714, 14.84], [3.585, 6.6, 19.161], [4.037, 7.949, 17.001], [2.617, 3.233, 10.11], [6.571, 7.074, 14.794], [7.679, 5.684, 16.138], [7.614, 6.736, 17.509], [5.571, 3.969, 16.41], [7.902, 10.366, 16.751], [9.321, 2.936, 19.063], [9.753, 0.136, 15.075], [6.182, 9.993, 11.545], [7.005, 5.253, 20.746], [10.345, 6.979, 15.421], [4.625, 6.045, 12.545], [3.759, 2.624, 18.596]]}, "structure_after_r2SCAN": {"cell_angstrom": [10.5, 10.5, 30.0], "elements": "Si O Si O Si O Si Si O O O Si O Si O O O Si O O O O Si O Si O O O O Si O O O O O O Si Si Si Si Si O O O O O Si O O O O O O O O O Si O O O Si Si O O O Si O Si O O Si Si O O Hf Hf O O Hf O Hf O O O O Hf Hf O Hf O Hf O O Hf O O O O O Hf O Hf O O O O Hf O O O O Hf O O Hf O O Hf Hf O O Hf O Hf Hf O Hf O O O Hf O O O Hf O O O O O O Hf Hf O O O Ba O Ba O Ti O Ti Ba Ba O O O O Ba Ba O", "tags": "010100001111110111111101100110010010111010000111100000100001010011010010121221122121122112221112211121211111221211112211122212121221221222121222111111111111111111", "positions_angstrom": [[3.743, 9.258, 7.458], [4.144, 0.961, 10.671], [0.996, 9.025, 6.617], [5.012, 1.315, 13.097], [5.669, 6.847, 7.624], [3.729, 0.395, 7.672], [1.188, 6.043, 6.297], [9.689, 3.949, 6.066], [5.958, 6.519, 18.279], [1.827, 7.828, 12.566], [9.027, 4.128, 12.667], [8.717, 1.28, 9.504], [1.152, 7.316, 10.103], [1.502, 3.945, 11.067], [6.398, 7.084, 9.049], [8.644, 9.596, 12.867], [6.054, 7.934, 13.287], [8.679, 5.694, 12.437], [1.146, 3.139, 12.346], [8.676, 0.048, 10.52], [5.554, 3.879, 13.83], [0.319, 4.525, 10.058], [3.985, 4.706, 6.419], [9.544, 1.586, 12.896], [4.784, 0.186, 11.961], [5.349, 4.508, 5.493], [6.988, 3.467, 7.327], [8.971, 2.581, 10.437], [3.573, 9.716, 12.499], [10.188, 5.199, 8.732], [9.614, 4.097, 7.693], [0.852, 10.182, 13.091], [8.946, 6.193, 9.016], [3.477, 3.138, 6.657], [2.113, 5.432, 11.619], [4.702, 2.614, 8.739], [5.679, 2.764, 12.733], [7.788, 9.568, 11.468], [4.085, 2.526, 10.233], [4.295, 1.884, 7.354], [8.719, 2.672, 12.04], [2.595, 9.152, 6.309], [4.532, 5.652, 7.669], [8.241, 4.316, 5.36], [0.747, 9.041, 8.227], [4.937, 3.354, 11.35], [1.12, 6.713, 11.591], [8.024, 8.17, 10.699], [10.13, 6.422, 12.112], [8.18, 1.117, 6.322], [0.695, 7.567, 5.95], [9.844, 1.242, 8.332], [0.072, 10.287, 6.128], [0.232, 5.026, 5.48], [1.673, 9.746, 10.67], [2.716, 5.594, 5.894], [6.854, 4.629, 6.175], [5.634, 1.477, 6.542], [7.288, 1.22, 8.733], [7.168, 2.343, 12.271], [9.772, 1.103, 6.68], [9.797, 0.093, 13.494], [5.046, 8.304, 7.122], [3.22, 8.6, 8.851], [7.594, 5.734, 11.178], [7.746, 6.794, 9.934], [6.85, 6.189, 6.685], [1.706, 8.687, 9.458], [0.929, 5.877, 7.908], [10.278, 2.436, 5.882], [1.99, 9.451, 12.235], [7.044, 1.832, 7.237], [1.426, 8.214, 17.067], [3.011, 3.206, 22.618], [5.488, 1.413, 18.944], [1.762, 6.698, 24.204], [5.865, 4.952, 24.628], [1.417, 10.498, 18.691], [2.974, 10.15, 20.424], [0.615, 4.949, 24.631], [1.762, 3.2, 24.204], [9.142, 1.406, 20.999], [8.26, 3.199, 22.618], [4.281, 1.401, 20.944], [6.766, 8.262, 16.237], [9.674, 8.448, 23.1], [7.012, 3.2, 24.205], [4.13, 5.041, 20.988], [7.992, 3.564, 20.549], [0.618, 8.449, 24.624], [4.424, 8.452, 23.1], [5.539, 10.202, 22.815], [1.697, 4.514, 19.904], [5.458, 6.731, 20.197], [8.159, 6.394, 13.742], [0.617, 1.45, 24.627], [8.259, 6.703, 22.618], [6.031, 1.694, 17.123], [2.658, 1.526, 15.791], [2.256, 6.514, 20.479], [3.058, 4.954, 24.576], [8.71, 6.64, 20.453], [0.288, 6.697, 22.815], [9.568, 8.457, 20.966], [6.351, 2.956, 19.788], [4.376, 8.48, 20.982], [8.174, 9.923, 20.514], [8.638, 5.64, 18.652], [0.29, 3.2, 22.814], [3.008, 10.2, 22.616], [1.763, 8.536, 20.336], [9.675, 4.948, 23.101], [9.148, 8.035, 17.643], [0.94, 2.551, 17.941], [0.054, 1.471, 19.468], [0.383, 4.995, 16.64], [8.309, 1.454, 24.576], [1.761, 10.199, 24.201], [0.054, 4.681, 18.494], [1.748, 1.604, 20.584], [6.778, 10.497, 19.317], [9.675, 1.451, 23.1], [5.866, 1.45, 24.63], [7.01, 6.701, 24.203], [3.136, 3.217, 20.485], [3.059, 8.45, 24.575], [0.398, 8.613, 18.624], [3.059, 1.452, 24.569], [9.477, 10.294, 18.984], [8.306, 4.952, 24.573], [4.424, 4.952, 23.101], [4.968, 6.358, 15.126], [8.31, 8.451, 24.576], [8.259, 10.202, 22.619], [2.574, 1.395, 17.636], [5.538, 3.201, 22.816], [3.009, 6.701, 22.618], [5.867, 8.453, 24.627], [7.153, 8.007, 20.237], [0.286, 10.199, 22.814], [9.575, 4.898, 21.054], [4.427, 1.45, 23.099], [7.013, 10.201, 24.205], [5.538, 6.702, 22.813], [0.408, 6.624, 19.406], [3.926, 10.491, 18.628], [0.724, 2.805, 14.87], [3.572, 6.75, 19.137], [4.04, 8.112, 16.977], [2.626, 3.22, 10.127], [6.571, 7.138, 14.747], [7.645, 5.807, 16.122], [7.612, 6.878, 17.483], [5.514, 4.121, 16.464], [7.883, 10.485, 16.747], [9.291, 3.092, 19.046], [9.764, 0.194, 15.067], [6.212, 10.01, 11.53], [6.989, 5.393, 20.706], [10.33, 7.136, 15.395], [4.634, 6.011, 12.526], [3.753, 2.778, 18.584]]}, "run_times": ["melt and quench of 2 cells with the learned potential PET-MAD, 64 runs (162 atoms): 2,388 to 5,431 s each on 4 vCPUs (AMD EPYC, Intel Xeon).", "r²SCAN relaxation, 127 runs (162 atoms): 102 to 823 s each on 16 vCPUs (AMD EPYC, Intel Xeon).", "HSE06 single point, 4 runs (162 atoms): 502 to 1,070 s each on 16 vCPUs (AMD EPYC, Intel Xeon)."]}